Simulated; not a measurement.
{"reaction": "Cu(acac)2 + HF → CuF(acac) + Hacac", "what": "Exchange of acac in bis(acetylacetonato)copper with HF, in the gas", "ligands": {"acac": "acetylacetonato"}, "about": "Each species is calculated as one uncharged molecule in vacuum, in its lowest form found, whatever its form in a real solid, liquid or vapour. Molecules are chosen to fill series, and some have never been made.", "series": ["Exchange of acac in M(acac)2 with HF, in the gas", "Exchange of X in CuX2 with HF, in the gas", "Exchange of acac in Cu(acac)2 with a co-reactant, in the gas"], "method": {"program": "The DFT code, in Gaussian basis sets, with all electrons and scalar relativity (X2C).", "structures": "Shapes, conformers and spins were searched with the learned potential OrbMol-v2. The lowest few of each spin were then relaxed in PBE0-D3(BJ), which also gave the harmonic vibrations. That used x2c-TZVPPall on C and H, and the energies' basis on other atoms.", "energies": "Single points on those structures, each with a search for lower electronic states, in x2c-TZVPPall (quadruple zeta from K on) with added diffuse functions, and with no counterpoise correction. Open shells are unrestricted, and so is a singlet where that lowers it. Each species has the spin that is lowest in ωB97M-V, which is the main method. ωB97M(2) is a double hybrid. Its second-order term can fail badly for a partly filled d shell, above all in the first row.", "thermal_terms": "An ideal gas at 1 bar, of rigid rotors with PBE0-D3(BJ)'s unscaled harmonic vibrations. The entropy of modes under about 100 cm⁻¹ is damped by Grimme's formula. Only one conformer counts, so entropies and free energies of floppy molecules are rough. All the methods share these terms, and the spin–orbit shift.", "charges_and_bond_orders": "Intrinsic charges and spin populations come from the DFT code's own form of intrinsic atomic orbitals, and bond orders are Wiberg–Mayer indices in similar orbitals.", "spin_orbit_coupling": "Only degenerate radicals' first-order lowering is counted, from their PBE0 orbitals, or for a free atom from the DFT code's built-in PBE atom."}, "check_against_measurements": "This reaction counts as unchecked, as the check had too few cases like it. On 30 measured exchange enthalpies (nearly all the mean, per ligand, of replacing all of a centre's halides, methyls or hydrides with HF or water), ωB97M-V is off by a mean of 5 kJ/mol (11%), and passes the marks that were set beforehand.", "check_of_the_search": "Of 139 random reactions that were searched again, with 2.5 times the effort and other random starts, 0 of 263 species and 2 of 32 saddles came out over 4 kJ/mol lower. The largest fall in a barrier was 41 kJ/mol (13%). The reaction enthalpies moved by a mean of 0.1 kJ/mol (0.04%). That leaves out 1 whose repeat hadn't ended.", "products_less_reactants": {"enthalpy_at_298_K_kJ_per_mol": {"ωB97M-V": 71.6, "PBE0-D3(BJ)": 68.3, "r²SCAN-D4": 72.8, "ωB97M(2)": 81.3}, "agreement": "The 4 values agree on its sign. They span 13 kJ/mol, or 18% of ωB97M-V's.", "its_parts_kJ_per_mol": {"ωB97M-V electronic energy": 70.0, "spin–orbit shift": 0.0, "PBE0-D3(BJ) zero-point energy": 6.4, "heating to 298 K": -4.8}, "PBE0-D3(BJ)_entropy_at_298_K_J_per_mol_K": 65, "ωB97M-V_Gibbs_energy_at_1_bar_kJ_per_mol": {"298 K": 52, "500 K": 38, "700 K": 24}, "D3(BJ)_dispersion's_part_of_PBE0's_value_kJ_per_mol": 8.5}, "barrier": {"path": "One step, in the reactant's spin, in which one molecule of the co-reactant binds to the centre, and passes a hydrogen to the leaving ligand's donor atom. No other mechanism was searched, and one may be faster. Any complex of the two reactants isn't calculated here. Where a Lewis acid meets a base such as NH3 or H2O, the barrier from their complex can be higher by 100 kJ/mol or more.", "search": "It's the lowest found in 24 tries with the learned potential OrbMol-v2, refined in PBE0-D3(BJ). It was followed downhill to both sides in PBE0-D3(BJ) too.", "check_against_measurements": "This kind of step is unchecked, as the check had no such case. A check on 9 measured activation energies (of β-hydride elimination from alkyls of B, Al and Ga, and of the decay of SiH4, Si2H6 and GeH4) missed its marks, as only 5 gave a saddle in PBE0. With ωB97M-V added for such saddles, 9 of the same cases give one, and ωB97M-V is off by a mean of 10 kJ/mol (6.3%), and most on Si2H6, whose saddle lies under its products. Its changes between like molecules are 83% off, and too few are clear for a verdict.", "notes": ["In enthalpy the saddle lies below the separate products, so parting those takes more than this barrier."], "from_the_separate_reactants_to_the_saddle_without_tunnelling": {"enthalpy_at_298_K_kJ_per_mol": {"ωB97M-V": 12.3, "PBE0-D3(BJ)": 11.2, "r²SCAN-D4": 6.9, "ωB97M(2)": 19.6}, "agreement": "The 4 values agree on its sign. They span 13 kJ/mol, or 103% of ωB97M-V's.", "its_parts_kJ_per_mol": {"ωB97M-V electronic energy": 12.7, "spin–orbit shift": 0.0, "PBE0-D3(BJ) zero-point energy": 4.8, "heating to 298 K": -5.2}, "PBE0-D3(BJ)_entropy_at_298_K_J_per_mol_K": -134, "ωB97M-V_Gibbs_energy_at_1_bar_kJ_per_mol": {"298 K": 52, "500 K": 81, "700 K": 109}, "D3(BJ)_dispersion's_part_of_PBE0's_value_kJ_per_mol": -7.2}, "saddle_in_PBE0-D3(BJ)": {"imaginary_wavenumber_cm⁻¹": 86, "breaking": [{"bond": "F–H", "length_Å": 1.003, "order": 0.53}, {"bond": "Cu–O", "length_Å": 2.409, "order": 0.05}], "forming": [{"bond": "O–H", "length_Å": 1.406, "order": 0.26}, {"bond": "Cu–F", "length_Å": 2.126, "order": 0.12}], "moving_hydrogen's_intrinsic_charge_e": 0.44, "centre's_intrinsic_charge_e": 1.32, "atoms_Å": "Cu 0.000 0.000 0.000; C 3.415 0.433 2.309; C 2.378 -0.234 1.461; O 1.456 0.529 1.045; C 2.481 -1.599 1.186; C 1.575 -2.307 0.394; C 1.790 -3.771 0.156; O 0.551 -1.817 -0.167; H 4.184 -0.260 2.646; H 3.877 1.241 1.739; H 2.928 0.888 3.173; H 3.318 -2.138 1.606; H 2.681 -4.146 0.653; H 1.869 -3.948 -0.918; H 0.916 -4.320 0.508; C -3.822 -0.572 2.384; C -2.910 -0.262 1.235; O -1.824 0.324 1.541; C -3.305 -0.625 -0.053; C -2.542 -0.551 -1.229; C -3.200 -0.910 -2.529; O -1.327 -0.232 -1.329; H -3.287 -1.214 3.088; H -4.058 0.352 2.914; H -4.742 -1.064 2.075; H -4.301 -1.031 -0.158; H -4.253 -1.159 -2.412; H -2.671 -1.755 -2.974; H -3.099 -0.069 -3.217; F -0.748 1.977 0.231; H -1.346 1.438 0.829"}}, "rates": {"method": "Transition-state theory for this one path, with no tunnelling or recrossing, for a free precursor molecule in 100 Pa of the co-reactant. It's capped where the step or its reverse would outrun the collisions of hard spheres 5 Å across. Where the two bind by over about 90 kJ/mol, most of the precursor can be held as their complex, and reacts more slowly than this. It's the forward rate alone, in the high-pressure limit, so a small molecule at a reactor's pressure can be far slower, and a surface far faster. The rates aren't checked against measurements, and an error of 10 kJ/mol changes one 8-fold at 300 °C. The methods share their entropies, whose error can be tenfold too, and isn't in the spread.", "200 °C": {"log10_of_the_rate_per_s": {"ωB97M-V": 1.5, "PBE0-D3(BJ)": 1.6, "r²SCAN-D4": 2.1, "ωB97M(2)": 0.7}, "spread_across_methods_in_powers_of_ten": 1.4, "in_ωB97M-V": {"set_by": "the saddle", "ΔH_kJ_per_mol": 11, "log10_of_the_prefactor_of_exp(−ΔH/RT)_per_s": 2.7}}, "300 °C": {"log10_of_the_rate_per_s": {"ωB97M-V": 1.8, "PBE0-D3(BJ)": 1.9, "r²SCAN-D4": 2.3, "ωB97M(2)": 1.1}, "spread_across_methods_in_powers_of_ten": 1.2, "in_ωB97M-V": {"set_by": "the saddle", "ΔH_kJ_per_mol": 11, "log10_of_the_prefactor_of_exp(−ΔH/RT)_per_s": 2.7}}, "400 °C": {"log10_of_the_rate_per_s": {"ωB97M-V": 2.0, "PBE0-D3(BJ)": 2.0, "r²SCAN-D4": 2.4, "ωB97M(2)": 1.4}, "spread_across_methods_in_powers_of_ten": 1.0, "in_ωB97M-V": {"set_by": "the saddle", "ΔH_kJ_per_mol": 10, "log10_of_the_prefactor_of_exp(−ΔH/RT)_per_s": 2.8}}}, "species": [{"species": "Cu(acac)2", "name": "bis(acetylacetonato)copper", "formula": "C10H14CuO4", "spin": "doublet", "⟨S²⟩_in_ωB97M-V": 0.753, "starts_relaxed": {"by the learned potential": 32, "by DFT, until clearly higher": 1}, "in_PBE0-D3(BJ)": {"bonds_to_the_centre": [{"ligand": "acac", "count": 2, "binds": "by 2 of its 2 possible donor atoms", "distances_Å": {"Cu–O": [1.911, 1.911]}, "sum_of_those_bonds'_orders": 0.58, "ligand's_intrinsic_charge_e": -0.64}], "angles_degrees": {"O–Cu–O": [87, 93, 180]}, "centre's_charge_e": {"intrinsic": 1.28, "Bader": 1.25}, "centre's_intrinsic_spin_population": 0.68, "dipole_moment_D": 0.0, "highest_filled_level_eV": -6.42, "orbital_gap_eV": 4.83, "zero_point_energy_kJ_per_mol": 594.1, "entropy_at_298_K_J_per_mol_K": 558, "strongest_harmonic_infrared_bands_[cm⁻¹,km/mol]": [[1455, 262], [1473, 142], [1518, 308], [1578, 859], [1648, 1195]], "atoms_Å": "Cu 0.000 0.000 0.000; C 3.233 0.780 2.558; C 2.479 0.221 1.388; O 1.254 0.532 1.340; C 3.148 -0.576 0.457; C 2.528 -1.138 -0.661; C 3.332 -1.982 -1.604; O 1.309 -1.000 -0.968; H 4.280 0.485 2.558; H 3.161 1.869 2.541; H 2.758 0.442 3.481; H 4.199 -0.769 0.610; H 4.372 -2.072 -1.300; H 3.280 -1.546 -2.604; H 2.882 -2.975 -1.665; C -3.337 1.973 1.606; C -2.531 1.133 0.661; O -1.312 0.995 0.969; C -3.148 0.574 -0.460; C -2.477 -0.220 -1.392; C -3.228 -0.776 -2.565; O -1.252 -0.528 -1.343; H -3.288 1.533 2.603; H -2.887 2.965 1.672; H -4.377 2.064 1.298; H -4.200 0.765 -0.614; H -4.276 -0.484 -2.565; H -3.152 -1.865 -2.552; H -2.753 -0.434 -3.486"}}, {"species": "HF", "name": "hydrogen fluoride", "formula": "HF", "smiles": "F", "spin": "singlet"}, {"species": "CuF(acac)", "name": "(acetylacetonato)fluorocopper", "formula": "C5H7CuFO2", "spin": "doublet", "⟨S²⟩_in_ωB97M-V": 0.753, "starts_relaxed": {"by the learned potential": 24, "by DFT, until clearly higher": 1}, "in_PBE0-D3(BJ)": {"bonds_to_the_centre": [{"ligand": "F", "count": 1, "distances_Å": {"Cu–F": 1.751}, "bond_order": 0.42, "relaxed_force_constant_N_per_m": 355, "ligand's_intrinsic_charge_e": -0.75}, {"ligand": "acac", "count": 1, "binds": "by 2 of its 2 possible donor atoms", "distances_Å": {"Cu–O": [1.841, 1.878]}, "sum_of_those_bonds'_orders": 0.69, "ligand's_intrinsic_charge_e": -0.57}], "angles_degrees": {"F–Cu–O": [113, 150], "O–Cu–O": [97]}, "centre's_charge_e": {"intrinsic": 1.32, "Bader": 1.26}, "centre's_intrinsic_spin_population": 0.71, "dipole_moment_D": 6.52, "highest_filled_level_eV": -7.42, "orbital_gap_eV": 4.29, "zero_point_energy_kJ_per_mol": 302.5, "entropy_at_298_K_J_per_mol_K": 429, "strongest_harmonic_infrared_bands_[cm⁻¹,km/mol]": [[657, 118], [1441, 257], [1496, 84], [1576, 457], [1643, 366]], "atoms_Å": "Cu 0.000 0.000 0.000; F -0.742 0.423 1.529; C 2.451 2.500 -2.214; C 1.673 1.283 -1.820; O 1.048 1.381 -0.723; C 1.681 0.157 -2.651; C 0.995 -1.023 -2.378; C 1.067 -2.171 -3.332; O 0.277 -1.226 -1.346; H 2.970 2.371 -3.161; H 1.770 3.350 -2.282; H 3.172 2.730 -1.428; H 2.258 0.206 -3.562; H 1.462 -3.045 -2.809; H 1.690 -1.951 -4.195; H 0.059 -2.425 -3.663"}}, {"species": "Hacac", "name": "acetylacetone (enol)", "formula": "C5H8O2", "smiles": "CC(=O)/C=C(/C)O", "spin": "singlet"}], "run_times": ["search over shapes, conformers and spins, with the learned potential OrbMol-v2, 4 runs (2 to 29 atoms): 10 to 221 s each on 4 vCPUs (AMD EPYC).", "PBE0-D3(BJ) relaxations and vibrations, in the DFT code (29 atoms): 451 s on 16 vCPUs (AMD EPYC).", "single points in four functionals, with PBE0's charges and bond orders, in the DFT code, 2 runs (29 to 31 atoms): 208 to 227 s each on 16 vCPUs (AMD EPYC).", "PBE0-D3(BJ) relaxations and vibrations, in the DFT code, 2 runs (2 to 15 atoms): 4 to 47 s each on 4 vCPUs (AMD EPYC).", "single points in four functionals, with PBE0's charges and bond orders, in the DFT code, 2 runs (2 to 15 atoms): 9 to 66 s each on 4 vCPUs (AMD EPYC).", "PBE0-D3(BJ) relaxations and vibrations, in the DFT code (16 atoms): 200 s on 8 vCPUs (AMD EPYC).", "single points in four functionals, with PBE0's charges and bond orders, in the DFT code (16 atoms): 170 s on 8 vCPUs (AMD EPYC).", "search for the saddle point, with the learned potential OrbMol-v2 (31 atoms): 926 s on 4 vCPUs (AMD EPYC).", "PBE0-D3(BJ) saddle search and vibrations, in the DFT code (31 atoms): 1,199 s on 16 vCPUs (AMD EPYC)."]}